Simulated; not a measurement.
{"material": "PtS₂ on PbI₂", "family": "stacked monolayers of unlike semiconductors", "design": {"first": "PbI2", "second": "PtS2"}, "what": "The band offsets of one monolayer on another. The barrier for an electron is the second sheet's conduction edge less the first's, and for a hole the first's valence edge less the second's. Where a sheet's two faces are of different elements, the one named last faces the other sheet. A polar sheet's free structure may be given either way up. No sheet's stability was tested. Structures are Cartesian, in Å.", "method": "The programs are VASP 6.6.1 (our patched build r9) and our DFT code, both without spin polarisation. Each free sheet is relaxed in r²SCAN+rVV10 in VASP, within its structure type, after a rough relaxation in PBEsol. Its band edges against the vacuum are from HSE06 in VASP, plus a shift by spin–orbit coupling. Its r²SCAN edges, which are given for comparison, are also VASP's, without the coupling. For PbI₂, the spin–orbit shift is the difference between HSE06's bands with and without the coupling, in our DFT code. That sheet's bands are then interpolated onto a finer k-mesh, with the help of r²SCAN's bands with the coupling, also from our DFT code. For PtS₂, the spin–orbit shift is from r²SCAN in VASP. A slightly strained common cell gives the spacing, the binding and the dipole that joining makes, which is added to the offsets. The stack is relaxed in r²SCAN+rVV10 in VASP, with no dipole correction. Its binding and dipole are from single points in r²SCAN+rVV10 in our DFT code, with a dipole correction and without spin–orbit coupling. The common cell stands for a twisted or incommensurate stack, on which the spacing and binding depend. The sheets' mixing of states and screening of each other are left out, as are excitons, and an alloy is one ordered cell. The check against measurements used only VASP, with spin–orbit shifts from r²SCAN, so the steps in our DFT code are untested against measurement.", "check_against_measurements": {"summary": "No barrier for electrons was scored against a measurement in this family. Five between dichalcogenides of Mo, W or Pt were missed by 0.07 eV on average (Baranowski 2017, Li 2021, Catanzaro 2023, Zhao 2024, Zhang 2025). The one that was found for another sheet, from MoS₂ into BN, is converted from two measurements for holes that disagree (Xing 2020, Huberich 2026), and the calculation is 1.3 eV under their mean. The barrier for holes failed its check, mostly through doubtful measurements that it missed by up to 2.8 eV, as from WSe₂ into SnS₂ (Zribi 2019). It was 0.4 to 0.5 eV too small into BN from three dichalcogenides (Ulstrup 2019, Sushko 2020, Magorrian 2022), and 0.4 too large from MoSe₂ into PbI₂ (Xiao 2020). From WS₂ into GaS it is 0.97 eV, against 0.58 for stoichiometric GaS and 0.92 for a sulphur-poor film (Lu 2021). The least change below is a guess from those misses. No binding energy was checked.", "properties": {"barrier for electrons": {"bar": "unchecked", "least_change_taken_as_resolved": "0.6 eV"}}, "failed": {"barrier for holes": "an error in a change of 1.12 eV, against a bar of 0.35 and 1.07 for predicting no change, mostly through three doubtful measurements among nine"}}, "caution": "Some of these results are doubtful; see the notes after them.", "first": {"name": "PbI2", "formula": "PbI2", "structure_type": "octahedra, like CdI₂", "edges_against_the_facing_vacuum_eV": {"r2SCAN": {"valence": -6.648, "conduction": -3.652}, "HSE06": {"valence": -6.923, "conduction": -3.611}, "HSE06_with_spin_orbit_shift": {"valence": -6.747, "conduction": -4.297}}, "edges_in_this_cell's_zone": ["0.29 Å⁻¹ from Γ", "Γ"], "gap_eV": 2.45, "least_direct_gap_eV": 2.702, "vacuum_rise_from_far_to_facing_side_eV": 0.0, "before_relaxing": {"symbols": ["I", "Pb", "I"], "cell": [[4.4902, 0.0, 0.0], [-2.2451, 3.888627, 0.0], [0.0, 0.0, 17.543427]], "positions": [[0.0, 2.592418, 7.0], [0.0, 0.0, 8.771713], [2.2451, 1.296209, 10.543427]]}, "relaxed": {"symbols": ["I", "Pb", "I"], "cell": [[4.564774, 0.0, 0.0], [-2.282387, 3.95321, 0.0], [0.0, 0.0, 17.767776]], "positions": [[-0.0, 2.635473, 7.0], [-0.0, 0.0, 8.883888], [2.282387, 1.317737, 10.767776]]}}, "second": {"name": "PtS2", "formula": "PtS2", "structure_type": "octahedra, like CdI₂", "edges_against_the_facing_vacuum_eV": {"r2SCAN": {"valence": -6.638, "conduction": -4.574}, "HSE06": {"valence": -7.033, "conduction": -4.344}, "HSE06_with_spin_orbit_shift": {"valence": -6.944, "conduction": -4.323}}, "edges_in_this_cell's_zone": ["0.49 Å⁻¹ from Γ", "0.46 Å⁻¹ from Γ"], "gap_eV": 2.621, "least_direct_gap_eV": 2.742, "vacuum_rise_from_far_to_facing_side_eV": -0.0, "before_relaxing": {"symbols": ["S", "Pt", "S"], "cell": [[3.4463, 0.0, 0.0], [-1.72315, 2.984583, 0.0], [0.0, 0.0, 16.719636]], "positions": [[-0.0, 1.989722, 7.0], [0.0, 0.0, 8.359818], [1.72315, 0.994861, 9.719636]]}, "relaxed": {"symbols": ["S", "Pt", "S"], "cell": [[3.526141, 0.0, 0.0], [-1.76307, 3.053728, 0.0], [0.0, 0.0, 16.491463]], "positions": [[-0.0, 2.035818, 7.0], [-0.0, 0.0, 8.245732], [1.76307, 1.017909, 9.491463]]}}, "alignment": "type I, with both carriers lowest in PbI₂", "barriers_from_first_into_second_eV": {"electron": 0.067, "hole": 0.103}, "stack": {"principal_strains": [[0.011, 0.011], [-0.0106, -0.0106]], "spacing_A": 3.561, "rigid_binding_meV_per_A2": 10.67, "rise_of_second_sheet_by_the_dipole_eV": 0.093, "before_relaxing": {"symbols": ["I", "Pb", "I", "I", "Pb", "I", "I", "Pb", "I", "I", "Pb", "I", "S", "Pt", "S", "S", "Pt", "S", "S", "Pt", "S", "S", "Pt", "S", "S", "Pt", "S", "S", "Pt", "S", "S", "Pt", "S"], "cell": [[9.229961, 0.0, 0.0], [-4.61498, 7.99338, 0.0], [0.0, 0.0, 23.796239]], "positions": [[0.0, 2.66446, 7.0], [0.0, 0.0, 8.883888], [2.30749, 1.33223, 10.767776], [-2.30749, 6.66115, 7.0], [-2.30749, 3.99669, 8.883888], [1e-06, 5.32892, 10.767776], [4.614981, 2.66446, 7.0], [4.61498, 0.0, 8.883888], [6.922471, 1.33223, 10.767776], [2.307491, 6.66115, 7.0], [2.307491, 3.99669, 8.883888], [4.614981, 5.32892, 10.767776], [4.924981, 2.834461, 16.796239], [5.584264, 4.737646, 15.550507], [3.606416, 4.357009, 14.304776], [0.969284, 7.402106, 16.796239], [6.243546, 1.311911, 15.550507], [4.265698, 0.931274, 14.304776], [1.628567, 3.976372, 16.796239], [2.287849, 5.879557, 15.550507], [0.310001, 5.49892, 14.304776], [2.287849, 0.550638, 16.796239], [2.947132, 2.453823, 15.550507], [0.969284, 2.073186, 14.304776], [-1.667848, 5.118283, 16.796239], [-1.008565, 7.021469, 15.550507], [-2.986413, 6.640832, 14.304776], [8.221396, 1.692549, 16.796239], [-0.349283, 3.595734, 15.550507], [6.90283, 3.215097, 14.304776], [4.265699, 6.260195, 16.796239], [0.31, 0.17, 15.550507], [2.947133, 7.782743, 14.304776]]}, "relaxed": {"symbols": ["I", "Pb", "I", "I", "Pb", "I", "I", "Pb", "I", "I", "Pb", "I", "S", "Pt", "S", "S", "Pt", "S", "S", "Pt", "S", "S", "Pt", "S", "S", "Pt", "S", "S", "Pt", "S", "S", "Pt", "S"], "cell": [[9.229961, 0.0, 0.0], [-4.61498, 7.99338, 0.0], [0.0, 0.0, 23.821951]], "positions": [[0.000711, 2.664556, 7.001483], [0.000568, -0.001531, 8.865109], [2.313712, 1.327371, 10.731531], [-2.308368, 6.662933, 7.001254], [-2.307731, 3.99547, 8.86083], [-0.008841, 5.323137, 10.696183], [4.612918, 2.663512, 7.0], [4.612875, 0.003597, 8.861004], [6.919991, 1.335056, 10.731389], [2.309675, 6.659989, 7.002125], [2.309268, 3.995516, 8.859702], [4.619849, 5.33642, 10.728347], [4.925913, 2.834127, 16.811647], [5.583781, 4.739369, 15.543742], [3.599405, 4.353008, 14.28484], [0.970687, 7.407418, 16.81874], [6.24399, 1.31173, 15.543072], [4.268728, 0.929906, 14.275321], [1.629846, 3.969861, 16.821951], [2.291083, 5.878799, 15.560816], [0.317101, 5.499624, 14.304047], [2.284146, 0.549721, 16.81573], [2.945701, 2.451337, 15.547975], [0.962681, 2.078087, 14.283873], [-1.674262, 5.12089, 16.817717], [-1.007512, 7.022934, 15.55172], [-2.981956, 6.64362, 14.276403], [8.216777, 1.689654, 16.817245], [-0.35145, 3.595527, 15.556446], [6.902661, 3.220337, 14.276693], [4.274314, 6.262743, 16.818043], [0.31032, 0.170353, 15.546677], [2.948147, 7.775634, 14.281996]]}}, "notes_on_the_results": {"warnings": ["One barrier is too near zero for this method to settle the type of alignment."]}, "run_times": ["HSE06 bands of a free sheet in our DFT code, on 12×12 k-points (3 atoms): 80 s on 16 vCPUs (Intel Xeon).", "HSE06 bands of a free sheet with spin–orbit coupling in our DFT code, on 12×12 k-points (3 atoms): 552 s on 16 vCPUs (Intel Xeon).", "r²SCAN bands of a free sheet with spin–orbit coupling in our DFT code, on 24×24 k-points (3 atoms): 36 s on 16 vCPUs (Intel Xeon).", "single point in r²SCAN+rVV10, in our DFT code, 3 runs (12 to 33 atoms): 14 to 59 s each on 8 vCPUs (AMD EPYC, Intel Xeon)."]}